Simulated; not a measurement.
{"formula": "Ag2Cr2AsS6", "space_group": "C2/m", "property": "altermagnetism and spin splitting", "method": {"name": "r²SCAN", "program": "dft", "known_error": "Its classing of a given order agreed with a second analysis for all 137 antiferromagnets in our tests, so it is as sure as the calculated order and structure."}, "notes": ["The remaining notes are on the crystal's structure and ground state.", "r²SCAN can choose the wrong magnetic order, or give one to a crystal that really has none."], "caution": "The crystal's structure or ground state is in some doubt; see the notes after the results.", "values": {"is_altermagnet": false, "largest_spin_moment_within_a_sphere_μB": 2.61}, "structure": {"cell": {"a": 6.128, "b": 10.544, "c": 6.986, "beta": 92.98}, "sites": [["Ag", "4g", 0, 0.1484, 0], ["Cr", "4h", 0, 0.3384, 0.5], ["As", "2c", 0, 0, 0.5], ["S", "4i", 0.3484, 0, 0.6888], ["S", "8j", 0.1605, 0.1715, 0.3155]], "relaxed_in": "r²SCAN", "starting_structure": "a calculated one from the Alexandria database"}, "ground_state": {"method": "r²SCAN", "program": "dft", "energy_above_hull_meV_per_atom": 38, "magnetic_order": "antiferromagnetic"}, "notes_on_the_results": {"notes": ["In the calculated order, spins are parallel out to 6.13 Å, and opposed in all of the Cr–Cr pairs at 6.99 Å and in none at 7.01 Å. The real crystal's pattern can be another.", "It isn't an altermagnet, since a translation takes one spin's atoms to the other's, which makes the two spins' bands the same at every k-point. None of the orders that were searched is one.", "The remaining notes are on the crystal's structure and ground state.", "Without a U, the gap in r²SCAN of a compound with moments on an open d shell can be several times too narrow."]}}